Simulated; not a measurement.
{"formula": "Au3ScO6", "space_group": "P-1", "property": "point defect", "of": {"defect": "interstitial Au"}, "method": {"name": "r²SCAN supercell at one k-point, searched from several starting structures in PBEsol, relaxed in VASP, given its energies by single points in our DFT code, corrected for its size, and set against HSE06's band edges", "program": "VASP 6.6.1 for the supercells' structures, with our DFT code for their energies, our DFT code for the band edges and the permittivity, and pydefect 0.10.1 for the correction", "known_error": "This sort of defect wasn't checked systematically, but donors' levels deeper than 0.1 eV were 0.4 eV from measured ones on average, and anion vacancies' 0.6 eV; formation energies were 0.5 eV off for Schottky and Frenkel pairs, nearly all in halides, and a like calculation of neutral oxygen vacancies was 0.8 eV off. All those tests but the oxygen vacancies' had VASP's energies for the supercells, and not our DFT code's. The cells weren't relaxed again in our DFT code, which would usually change the energies only slightly. A capture's relaxation and emission peak are more sensitive to that."}, "notes": ["Charges from +3 to −1 were calculated, in a supercell of 60 atoms whose images lie 9.6 Å apart. There, at one mean-value k-point, away from Γ, VASP relaxed 16 defect structures with PBEsol, and then, with r²SCAN, the best at each charge that the defect held. A relaxation stops, often at its first step in the second functional, once it is predicted to gain under 4 meV more in the first or 8 meV in the second, and that gain is counted. One that runs out of steps may have up to 50 meV left. The size correction (after Kumagai and Oba) uses a static permittivity of 9.4 to 12.9 by axis.", "Where Au has a partly filled d or f shell, its levels are less sure, since r²SCAN misplaces such a shell.", "The remaining notes are on the crystal's structure and ground state.", "In our tests on compounds of Rh, Ir, Pd, Pt or Au with oxygen or a halogen, the gap in r²SCAN was typically 30 to 50% narrower than HSE06's, which may itself be too wide."], "caution": "Some of these results are doubtful; see the notes after them.", "structure": {"cell": {"a": 4.367, "b": 5.727, "c": 5.832, "alpha": 67.9, "beta": 87.1, "gamma": 90.82}, "sites": [["Au", "1a", 0, 0, 0], ["Au", "1e", 0.5, 0.5, 0], ["Au", "1f", 0.5, 0, 0.5], ["Sc", "1g", 0, 0.5, 0.5], ["O", "2i", 0.1793, 0.1435, 0.6517], ["O", "2i", 0.2393, 0.6884, 0.154], ["O", "2i", 0.3172, 0.6549, 0.6745]], "relaxed_in": "r²SCAN", "starting_structure": "a guess, made by putting other elements into another crystal's structure, and relaxing or resizing it with learned potentials"}, "values": {"host_band_gap_eV": 2.54, "stable_charges": [3, 2, 1, 0, -1], "further_charges_may_be_stable": true, "transition_levels": [{"charges": "+3/+2", "above_valence_band_eV": 0.61, "below_conduction_band_eV": 1.93}, {"charges": "+2/+1", "above_valence_band_eV": 0.75, "below_conduction_band_eV": 1.78}, {"charges": "+1/0", "above_valence_band_eV": 1.09, "below_conduction_band_eV": 1.44}, {"charges": "0/-1", "above_valence_band_eV": 1.85, "below_conduction_band_eV": 0.68}], "formation_energy_with_fermi_level_at_valence_band_top_eV": {"+3": 1.07, "+2": 1.68, "+1": 2.43, "0": 3.52, "-1": 5.38}, "formation_energy_with_fermi_level_in_mid_gap_eV": 3.52, "growth_for_these_energies": {"chemical_potentials_from_elements_at_0_K_eV": {"Au": 0.0}, "in_equilibrium_with": ["elemental Au", "solid Sc₂O₃ from the Materials Project"]}, "unpaired_electrons": {"+3": 0, "+2": 1, "+1": 0, "0": 1, "-1": 2}, "capture_of_a_carrier": {"charge_before": 1, "captures": "electron", "zero_phonon_line_eV": 1.44, "relaxation_energy_eV": null, "mean_phonon_energy_meV": null, "huang_rhys_factor": null, "classical_barrier_to_nonradiative_capture_eV": null, "emission_peak_if_radiative_eV": null, "emission_width_at_300_K_eV": null}}, "ground_state": {"method": "r²SCAN", "program": "our DFT code", "energy_above_hull_meV_per_atom": 0, "magnetic_order": "none"}, "notes_on_the_results": {"notes": ["Aligned by the mean electrostatic potential, HSE06's valence-band top lies 0.84 eV below r²SCAN's, and its conduction-band bottom 0.47 eV above r²SCAN's, whose gap is 1.23 eV with the supercell's settings. These values leave out spin–orbit coupling, which narrows the ground state's gap by 0.02 eV. Unless it is said below, a deep level stays put while those edges move, so its depth changes by that edge's shift.", "The formation energies and levels are from single points in our DFT code with r²SCAN, at the same k-point, on the structures that VASP relaxed: the perfect cell's and the defect's at charges of +3, +2, +1, 0 and −1. The elements' energies are our DFT code's too, as the chemical potentials are. The structures, the spins, the orbitals that decide which states count and the relaxation that follows a capture are VASP's. So are r²SCAN's own gap and band edges above, and the energy by which the perfect crystal traps a carrier, which therefore compares only roughly with the energies here.", "At a charge of +3, it has 4 O at 1.98 to 2.10 Å. At a charge of +2, with one unpaired electron and 75% of the atoms' spin on one Au and two O, it has 4 O at 2.01 to 2.39 Å. At a charge of +1, it has 3 O at 2.19 to 2.59 Å and 2 Au at 2.57 to 2.61 Å. At a charge of 0, with one unpaired electron and 44% of the atoms' spin on one Au, it has 2 O at 2.06 to 2.10 Å. At a charge of −1, with two unpaired electrons and 44% of the atoms' spin on two Au, it has 2 O at 2.06 Å.", "By these energies the crystal can't form from O₂ at 1000 K and 1 bar (−1.10 eV for O), so the growth that needs the least of that gas is taken, whether or not it is the best.", "At a charge of +1 the defect can capture an electron from the conduction-band bottom, which frees 1.44 eV. The energy that the atoms then give to phonons is uncertain, since before they move the captured carrier may lie partly in a band, so it isn't given, and nor is what follows from it. Any error in HSE06's gap passes into these energies. Transitions within Au's own d or f shells weren't calculated. The electron is taken from its band's edge, though by this method it first traps itself in this crystal, by perhaps 0.19 eV, which would lower the zero-phonon line by as much.", "The size correction reaches 2.2 eV, so the energy at a charge of +3 is less sure. The level (+3/+2) lies inside r²SCAN's own valence band, and would leave the gap if it moved with that edge to HSE06's. The level (+2/+1) lies inside r²SCAN's own valence band, and would leave the gap if it moved with that edge to HSE06's. The charge +2 is stable by only 0.07 eV, which is within this method's error, so it may not be stable at all. No charge more positive than +3 was calculated, though it may reach one, so a level may be missing, and the formation energy too high. Each charge's spin was chosen at a k-point that splits degenerate levels, and in PBEsol unless another came close there, so a higher one may be the true one. Only its likeliest places were calculated, so a lower one may have been missed. Only the nearest neighbours are listed, so longer bonds may be left out. HSE06 often makes so wide a gap too narrow, by a few tenths of an eV or, in the widest, by over 2 eV, so levels may lie further from one edge or both than is given, and one just inside the true gap may be missed. The edges' error also passes into the formation energies of charged states, and of those with a shallow or localised carrier."]}, "run_times": {"this_property": ["Our DFT code, r²SCAN single point (10 atoms, 72 k-points): 9 s on 4 vCPUs (AMD EPYC).", "Our DFT code, HSE06 single point with band energies (10 atoms, 120 k-points, bands at 4 k-points): 76 s on 16 vCPUs (AMD EPYC).", "Our DFT code, r²SCAN single point with band energies (10 atoms, 140 k-points, bands at 4 k-points): 14 s on 4 vCPUs (AMD EPYC).", "Our DFT code, r²SCAN DFPT Γ-point phonons, permittivity and Born charges with their ground state (10 atoms, 180 k-points, further k-points of its own for the field's response): 63 s on 16 vCPUs (AMD EPYC).", "pydefect, finite-size charge corrections, 20 runs: 2 to 3 s each on 4 vCPUs (AMD EPYC), summing to 42 s.", "Our DFT code, r²SCAN single point, 6 runs (1 k-point): from 29 s (60 atoms) to 2.6 min (61 atoms, spin-polarised) on 4 vCPUs (Intel Xeon), summing to 11 min.", "Its runs, timed or not, include those on the perfect crystal, and any on an element, but not those behind its hull of competing phases."]}}